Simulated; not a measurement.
{"formula": "ScZrAs", "space_group": "P4/nmm", "property": "plasma frequency and Fermi velocity", "method": {"name": "r²SCAN", "program": "The DFT code and BoltzTraP2 26.3.1", "known_error": "In our tests on 28 metals, its plasma frequencies missed the measured ones by 13% in the median and were mostly too high, most of all in the magnets Fe and FeSn, at 1.7 and 2.6 times the measured."}, "notes": ["BoltzTraP2 interpolated the bands from 999 irreducible k-points. The sums over the Fermi surface are at 300 K, without spin–orbit coupling. The plasma frequency is Drude's, unscreened. All electrons are taken to have one mean free path λ, which isn't calculated. Correlations that make electrons heavier are left out."], "values": {"plasma_frequency_eV": 3.58, "rms_fermi_velocity_1e5_m_per_s": 3.31, "resistivity_times_mean_free_path_1e-16_ohm_m2": 13.6, "lowest_plasma_frequency_eV": 2.13, "highest_plasma_frequency_eV": 4.12, "resistivity_times_mean_free_path_along_best_axis_1e-16_ohm_m2": 10.5, "resistivity_times_mean_free_path_along_worst_axis_1e-16_ohm_m2": 34.6}, "structure": {"origin_choice": 2, "cell": {"a": 4.009, "c": 7.548}, "sites": [["Sc", "2c", 0.25, 0.25, 0.3574], ["Zr", "2a", 0.75, 0.25, 0], ["As", "2c", 0.25, 0.25, 0.7235]], "relaxed_in": "r²SCAN", "starting_structure": "a calculated one from the Alexandria database"}, "ground_state": {"method": "r²SCAN", "program": "dft", "energy_above_hull_meV_per_atom": 63, "magnetic_order": "none"}, "notes_on_the_results": {"notes": ["The plasma frequency is 4.12 eV in the ab plane and 2.13 along c, with a root mean square of 3.58. On their own k-mesh, these sums have 0.91 states per eV and atom at the Fermi level.", "The resistivity times λ is 10.5 × 10⁻¹⁶ Ω m² in the ab plane and 34.6 along c, with a harmonic mean of 13.6."]}, "run_times": {"this_property": ["r²SCAN single point with band energies, 2 runs (6 atoms, 384 k-points): 10 s (bands at 72 k-points) and 11 s (bands at 160 k-points) on 4 vCPUs (AMD EPYC).", "r²SCAN single point with band energies, 5 runs (6 atoms, 384 k-points): from 8 s to 11 s (both of those: bands at 320 k-points) on 16 vCPUs (AMD EPYC), summing to 49 s.", "BoltzTraP2, band interpolation and Boltzmann transport, 4 runs (6 atoms, 4 bands): from 6 s (72 irreducible k-points) to 15 s (999 irreducible k-points) on 4 vCPUs (Intel Xeon), summing to 34 s.", "Together these used 17 vCPU-minutes."]}}